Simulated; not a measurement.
{"formula": "Li2MgNpS4", "space_group": "P2/m", "property": "orbital make-up of the electronic states", "method": {"name": "r²SCAN, with Löwdin's projections of the states", "program": "our DFT code", "known_error": "In our tests on 61 crystals, our DFT code and VASP agreed within 0.05 eV on a centre and 1 point on a share nine times in ten, but another choice of orbitals often changes a share by 10 to 60% of itself, and typically moves a centre by 0.1 eV, or by 0.3 for an early metal's d and 0.7 for a metal's p."}, "notes": ["Our DFT code projects the states on free atoms' orbitals, made orthogonal by Löwdin's method, and our own script averages over energy, so counts and shares are approximate.", "A shell's centre is the mean energy of the middle 80% of its filled states, over all its element's atoms, and its marks are the means around their 10% and 90% points. Its count includes its share of the bonds, so a formally empty shell has one too.", "Energies are from the valence-band top, and states are counted down to −12 eV, or −17 for Np 6d and S 3p. A shell may have gaps between its marks, so its centre is a mean and needn't be a level. Weight in a distant band can pull a mark far out, and the centre too.", "In reality the 5f states of Np are much changed by spin–orbit coupling and by correlation, which are left out, so their figures are only a rough guide.", "The shares of the highest filled and the lowest empty state are means over any states that are degenerate with them. Those within 0.3 eV can differ, since a flatter band nearby can outweigh that state.", "The rest of the states lies in shells that aren't named, such as most elements' outer s, or in no orbital, as between the atoms. Most metals' empty p shells aren't projected on, so their neighbours' counts and shares take in part of that weight.", "The d shell of Np is wide enough to take in part of the neighbours' states, so its weight in the filled states can be too high.", "The remaining notes are on the crystal's structure and ground state.", "A partly filled 5f shell has several states in r²SCAN, and a calculation can end in one that is up to 0.1 eV per atom above the lowest, with another gap and another ranking of the magnetic orders.", "The ground state's moments on neptunium are the spins alone, without the orbital moments that spin–orbit coupling brings. The real moments on neptunium, and their order, may be quite different, or they may vanish.", "r²SCAN puts the filled 5f levels of neptunium too high and the empty ones too low, so the real gap may be much wider than r²SCAN's.", "r²SCAN can choose the wrong magnetic order, or give one to a crystal that really has none."], "structure": {"cell": {"a": 6.502, "b": 3.869, "c": 6.497, "beta": 108.89}, "sites": [["Li", "1a", 0, 0, 0], ["Li", "1e", 0.5, 0.5, 0], ["Mg", "1f", 0, 0.5, 0.5], ["Np", "1g", 0.5, 0, 0.5], ["S", "2m", 0.2404, 0, 0.7394], ["S", "2n", 0.2475, 0.5, 0.2492]], "relaxed_in": "r²SCAN", "starting_structure": "a calculated one from the Alexandria database"}, "values": {"filled_shells": {"Np 6d": {"electrons_per_atom": 2.4, "centre_eV": null, "lower_mark_eV": null, "upper_mark_eV": -1.7}, "Np 5f": {"electrons_per_atom": 3.9, "centre_eV": -0.8, "lower_mark_eV": -2.2, "upper_mark_eV": -0.2}, "S 3p": {"electrons_per_atom": 4.9, "centre_eV": -2.23, "lower_mark_eV": -3.8, "upper_mark_eV": -1.0}}, "shares_within_0.3_eV_of_the_valence_band_top_percent": {"Np 5f": 72, "S 3p": 26, "Np 6d": 1, "the rest": 2}, "shares_within_0.3_eV_of_the_conduction_band_bottom_percent": {"Np 5f": 82, "S 3p": 11, "Np 6d": 3, "the rest": 4}, "shares_of_the_highest_filled_state_percent": {"Np 5f": 63, "S 3p": 36, "the rest": 1}, "shares_of_the_lowest_empty_state_percent": {"Np 5f": 84, "Np 6d": 7, "S 3p": 6, "the rest": 3}}, "ground_state": {"method": "r²SCAN", "program": "our DFT code", "energy_above_hull_meV_per_atom": 5, "magnetic_order": "antiferromagnetic"}, "notes_on_the_results": {"notes": ["Part of Np 6d lies far down, among the s bands, which pull its lower mark down to −12.1 eV, and can pull its centre too, which comes out at −4.55 eV, so neither is given as a value."]}, "run_times": {"this_property": ["Our DFT code, r²SCAN single point with density of states (16 atoms, 84 k-points, 672-point k-mesh for the density of states, spin-polarised): 56 s on 16 vCPUs (Intel Xeon)."]}}